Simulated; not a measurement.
{"formula": "Cs2NdTmSe4", "space_group": "P2/m", "property": "refractive index and optical absorption", "method": {"name": "r²SCAN+rVV10 by independent particles, moved to HSE06's gap, without excitons, local fields, phonons or spin–orbit coupling", "program": "our DFT code", "known_error": "We have no test with 4f electrons held in the core, and in our tests on 54 other crystals with direct gaps over 1.2 eV, it missed the refractive index measured below the gap by 3% on average."}, "notes": ["The 4f electrons of Nd and Tm are held in the core, so every transition from or to them is missing, and the real crystal can absorb light below these onsets.", "The onsets share the error of HSE06's gap. In our tests on six semiconductors with 4f electrons in the core, HSE06's gap was narrower than the measured one, mostly an edge of absorption, by 0.35 eV on average and by up to 0.6.", "The remaining notes are on the crystal's structure and ground state.", "Nd and Tm are calculated as trivalent, with their 4f electrons held in the core, so those moments and levels are left out. Their PAW files are pslibrary's, regenerated with an added f projector that was set by agreement with VASP.", "Tm's empty 4f level may really lie below the conduction band, and narrow the gap.", "The gap in r²SCAN+rVV10 is usually too narrow, unless a real 4f level lies inside it."], "values": {"refractive_index_at_long_wavelengths": 2.29, "electronic_permittivity": 5.25, "refractive_index_at_589_nm": 2.45, "refractive_index_at_589_nm_by_polarisation": {"perpendicular to the ab plane": 2.37, "along b": 2.48, "along a": 2.49}, "birefringence_at_long_wavelengths": 0.083, "birefringence_at_589_nm": 0.118, "abbe_number": null, "onset_of_direct_absorption_at_1_per_μm_eV": 3.08, "onset_above_band_gap_eV": 0.55, "onset_of_direct_absorption_at_10_per_μm_eV": 3.29, "direct_absorption_at_589_nm_per_μm": 0, "efficiency_of_an_ideal_solar_cell_0.5_μm_thick_by_direct_absorption_percent": 3.9}, "structure": {"cell": {"a": 7.365, "b": 4.248, "c": 8.677, "beta": 106.39}, "sites": [["Cs", "1a", 0, 0, 0], ["Cs", "1e", 0.5, 0.5, 0], ["Nd", "1f", 0, 0.5, 0.5], ["Tm", "1g", 0.5, 0, 0.5], ["Se", "2m", 0.2409, 0, 0.6902], ["Se", "2n", 0.2816, 0.5, 0.3141]], "relaxed_in": "r²SCAN+rVV10", "starting_structure": "a calculated one from the Alexandria database"}, "ground_state": {"method": "r²SCAN+rVV10", "program": "our DFT code", "energy_above_hull_meV_per_atom": 10, "magnetic_order_without_4f_moments": "none"}, "notes_on_the_results": {"notes": ["Every transition is moved up by 0.48 eV, which makes the least direct gap 2.53 eV, as in HSE06. That is also its band gap.", "The transition across r²SCAN+rVV10's least direct gap, at Γ, is weak: its Kane energy 2|p|²/m is 0.06 eV, as a mean over polarisations. That is summed over the 2 transitions within about 0.03 eV of the lowest. The first transition at that point whose mean Kane energy is 1 eV or more lies 0.71 eV higher.", "Direct absorption that is under 1 per μm, but can still matter in a thick piece, begins at the least direct gap of 2.53 eV.", "Some polarisation reaches 1 per μm at 3.04 eV, and at 3.15 eV all of them do, a spread of 0.11 eV. The first polarisation lies along b and the last at 22° from c, 90° apart.", "Up to 10 eV, the mean ε₂, smoothed by 0.1 eV, has peaks of 6.7 at 4.0 eV and 8.4 at 6.9 eV.", "The mean index rises by 0.1474 from 656 to 486 nm, for an Abbe number of 9.8, which doesn't count, since the crystal absorbs at or near those wavelengths.", "Sunlight (AM1.5G) offers 5.8 mA/cm² above the band gap of 2.53 eV, of which a film 500 nm thick on a mirror, with no reflection at its front, absorbs 1.9. With only the radiative loss of a perfect absorber with that gap, a film's efficiency would be 3.9%."]}, "run_times": {"this_property": ["Our DFT code, HSE06 single point with band energies (8 atoms, 48 k-points, bands at 4 k-points): 2.5 min on 16 vCPUs (Intel Xeon).", "Our DFT code, r²SCAN+rVV10 single point with independent-particle optics (8 atoms, 72 k-points, 36-point k-mesh for the optics, 108 bands, k·p interpolation between the k-points): 93 s on 4 vCPUs (Intel Xeon).", "Our DFT code, r²SCAN+rVV10 single point with independent-particle optics (8 atoms, 72 k-points, 1 k-point for the optics, 27 empty bands): 44 s on 4 vCPUs (Intel Xeon).", "Together these used 49 vCPU-minutes."]}}